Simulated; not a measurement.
{"formula": "Ta2O5", "space_group": "Pbam", "property": "large polarons", "method": {"name": "r²SCAN, by Fröhlich's model and Feynman's solution of it, from the band masses, the Born charges and the vibrations at Γ", "program": "dft", "known_error": "In our tests on six simple semiconductors and halides, the electrons' coupling lay within 20% of the value that follows from measurements in five (listed by Devreese, arXiv:cond-mat/0004497) and was half of it in CuCl (whose measured phonon we took from memory), and holes, edges of d or f bands and compounds of Pb, Bi or Po weren't tested."}, "notes": ["Spin–orbit coupling is left out. Where an edge is made of the levels of Ta, other than s levels, it can change that carrier's mass severalfold, and the other values change with the mass.", "Masses are in electron masses, at the polar phonons' energy from each band edge, and α is the Fröhlich coupling. The model leaves out short-range forces, which can trap a carrier whatever its α.", "Here k is in the reciprocal vectors of the cell that is given.", "The remaining notes are on the crystal's structure and ground state.", "In a wide-gap oxide of Ti, V, Nb, Ta, Mo or W, the gap in r²SCAN is typically 0 to 15% below the measured edge of absorption, by our tests."], "caution": "Some of these results are doubtful; see the notes after them.", "values": {"electron_frohlich_coupling": 2.39, "electron_polaron_binding_meV": 204, "electron_polaron_mass_m_e": 1.4, "hole_frohlich_coupling": 6.34, "hole_polaron_binding_meV": null, "hole_polaron_mass_m_e": null, "mean_longitudinal_polar_phonon_meV": 82}, "structure": {"cell": {"a": 5.603, "b": 12.125, "c": 3.563}, "sites": [["Ta", "4g", 0.1471, 0.1424, 0], ["O", "2a", 0, 0, 0], ["O", "4g", -0.1177, 0.2281, 0], ["O", "4h", 0.2364, 0.618, 0.5]], "relaxed_in": "r²SCAN", "starting_structure": "a calculated one from the Materials Project"}, "ground_state": {"method": "r²SCAN", "program": "dft", "energy_above_hull_meV_per_atom": 114, "magnetic_order": "none"}, "notes_on_the_results": {"notes": ["ε∞ is 3.65 and ε₀ is 12.7, and 1/ε∞ − 1/ε₀, as a mean over directions, is 0.191. The longitudinal polar modes that screen most lie between 40 and 120 meV. One mean stands for them only roughly.", "Electrons, at the zone-boundary point k = (0, 0, 0.5): the conductivity mass is 0.77, and α uses ⟨√m⟩² = 0.92. Summed over the polar modes, α is 2.39, and with a mean phonon of 83 meV the length √(ħ/2mω) is 7.1 Å. The polaron is bound by 204 meV, and its mass is 1.4. With the band's anisotropy, the coupling is taken to add to the polaron's mass as α = 3.02 would in a round band. By direction and band, the masses run from about 0.46 to 4.7 or more, so one mass stands for them only roughly.", "Holes, at the zone-boundary point k = (0, 0, 0.5): the conductivity mass is 5.1, and α uses ⟨√m⟩² = 6.1. Summed over the polar modes, α is 6.34, and with a mean phonon of 81 meV the length √(ħ/2mω) is 2.8 Å. The polaron is bound by 579 meV, and its mass is 110. With the band's anisotropy, the coupling is taken to add to the polaron's mass as α = 7.49 would in a round band. By direction and band, the masses run from about 2.6 to 14 or more, so one mass stands for them only roughly. The polaron's binding and mass count as no value, since so strongly coupled a carrier may well trap itself and hop, which a large polaron's model doesn't describe.", "The remaining notes are on the crystal's structure and ground state.", "The crystal's relaxation moved far from the starting structure.", "The crystal lies 114 meV per atom above another structure of this formula, one built by analogy with a form of Nb₂O₅, in space group C2/c.", "Another structure of this formula, one from the Materials Project in space group C2/m, lies 101 meV per atom below the crystal."]}, "run_times": {"this_property": ["r²SCAN DFPT Γ-point phonons, permittivity and Born charges with their ground state (14 atoms, 48 k-points, further k-points of its own for the field's response): 24 s on 16 vCPUs (AMD EPYC).", "r²SCAN single point with band energies, 2 runs (14 atoms, 48 k-points): 8 s (bands at 4 k-points) and 17 s (bands at 56 k-points) on 4 vCPUs (Intel Xeon).", "Together these used 8.1 vCPU-minutes."]}}